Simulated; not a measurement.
{"step": "N–H + H on an anion → bare N + H₂, in a cell of charge +1", "site": "a dangling bond on N, backed by two Ga and one Al", "place": "0.8 Å into the Al₀.₂₅Ga₀.₇₅N from interface 2, the N face, (000-1), of Al₀.₂₅Ga₀.₇₅N under Si₃N₄", "stack": "Si₃N₄ on the polar faces of Al₀.₂₅Ga₀.₇₅N", "series": ["the step X–H + H on an anion → bare X + H₂, in a cell of charge +1 (X is the site's own atom), at the dangling bonds in a stack of Si₃N₄ on the polar faces of Al₀.₂₅Ga₀.₇₅N", "X–H + H on an anion → bare X + H₂, in a cell of charge +1 (X is the site's own atom), at the dangling bond that H164 leaves in a stack of Si₃N₄ on the polar faces of Al₀.₂₅Ga₀.₇₅N, and in stacks of the same bonding, by the channel's share of Al"], "model": "The clean cell has 292 atoms and is 11.5 × 11.5 Å in the plane. It repeats 12 Å of Al₀.₂₅Ga₀.₇₅N and 11 Å of amorphous Si₃N₄, with no vacuum. In the plane the Al₀.₂₅Ga₀.₇₅N has r²SCAN's lattice constant of GaN (a = 3.184 Å). About a quarter of each plane's cations are Al, at random, but its band edges are an ordered alloy's. The film is one small network of about 3.0 g/cm³, which stands in for the glass. 10% of its atoms are H, which its band edges and permittivity leave out. Interface 1 has ten Ga–N and three Al–N bonds to the film. Interface 2 has seven N–Si bonds to the film, with three threefold N atoms left unbonded to it. Both faces' bonding was chosen by counting electrons, to fill every bond and to offset the crystal's polarisation. In r²SCAN the highest filled level, which lies mostly on N in the film, is 0.5 eV over the channel's valence edge. The cell has one twofold N atom, five fourfold N atoms and one fivefold Si atom. The cell has the bonds of a model of Si₃N₄ on the polar faces of GaN. That is one of 48 networks that were annealed by switching bonds under a model of springs, with 21 H atoms on chosen sorts of site. The learned potential PET-MAD relaxed the lowest, and r²SCAN chose among eight for a low energy, a clean gap, a small field in the channel and a usual density. The cell was aged until 47 anneals and pushes with PET-MAD proposed nothing that r²SCAN put 0.01 eV lower. r²SCAN then relaxed its atoms and its period. A real interface has many local structures, and this is only one.", "method": "Plane-wave PAW DFT in our DFT code, with waves that fade out about a cutoff of 510 eV and end at 561, the one k-point (¼, ¼, ¼) and 0.01 eV of Gaussian smearing. A model of springs sketched routes for this step, with its possible partners and the sides from which they meet. A learned potential followed those, and proposed 3 routes. The meta-GGA r²SCAN took a single point at each one's top, and relaxed the ends of each, with all atoms free in a fixed lattice. It ran a climbing-image nudged elastic band of five inner images on 2 of them, and the one with about the lowest top is given, with a preference for the named bonds and for low ends. The screened hybrid HSE06 then relaxed that route's ends and band again. The values in the double range-separated hybrid HISS are single points on HSE06's structures. A charge's periodic images are removed by this study's own solution of Komsa and Pasquarello's model for layered dielectrics. A band edge is the bulk's in the same functional, lined up by the potential in its layer. Every functional's start, top and end were solved with a search for lower electronic states. This is one step at one site of one model, and another mechanism can be lower. The energies have no vibrations, tunnelling or temperature.", "known_errors": "Against 10 measured activation energies of H₂'s reaction with dangling bonds and of the H's loss, with zero-point terms, HSE06 was 0.35 eV off on average (16% of their size). That missed our marks, but beat predicting no change between like cases. The others' mean misses were: HISS 0.36 eV (17%), r²SCAN 0.39 eV (18%). At the Si and Ge of a channel, its barriers counted from H₂ in the gas were on average 0.33 eV too low (21%), and its energies to free an H atom 0.48 eV too high (18%). Some of the measured barriers count from H₂ dissolved in the oxide, which could move that first error by 0.1 eV (6%) either way. Those are all in Si, SiGe, SiC or SiO₂, and no other material's, passivant's or step's energy was checked. This stack's HSE06 barrier for holes from Al₀.₂₅Ga₀.₇₅N into amorphous Si₃N₄, at its (0001) face, is 0.83 eV (19% of the latter layer's calculated gap) under one laboratory's measurement. This stack's HSE06 barrier for electrons from Al₀.₂₅Ga₀.₇₅N into amorphous Si₃N₄, at its (0001) face, is 0.70 eV (94%) over one laboratory's measurement. At the nitride's K centre (a dangling bond on Si with three N behind it), HSE06 had the neutral's spin on that Si, as measured, at 6 of 6 sites, and the measured negative U at 2 of 6 sites (with no value at 1). The mean of its two levels was 1.22 eV too low (27% of the gap). This is no independent check. In 162 cases drawn at random, a wider search from another seed found a top over 0.1 eV lower in r²SCAN for 11, by up to 1.05 eV (65% of its barrier). In 124 cases, VASP's r²SCAN barrier on the same structures differed by 0.01 eV on average (0.9%). A site alone was relaxed once from the clean stack's structure, with no search for lower forms. ", "notes": ["In HSE06 and r²SCAN the program warned that an end may lie above its minimum, which would make the barrier from it too low.", "In HSE06 the path from the end has to climb at least 0.56 eV out of a well past the top, which is more than its barrier. So no rate is given that way.", "In HSE06 the path passes a well of at least 0.56 eV, so it is more than one step, and only one of its tops was climbed.", "In HSE06 and r²SCAN the path dips at least 0.08 eV under its start on that side of the top, so the barrier from that dip is higher.", "In r²SCAN the path from the end has to climb at least 0.60 eV out of a well past the top, which is more than its barrier. So no rate is given that way.", "In r²SCAN the path passes a well of at least 0.60 eV, so it is more than one step, and only one of its tops was climbed.", "In HSE06, HISS and r²SCAN the top is lower with more unpaired spins than the path had, and has that state's energy, without a relaxation of its own.", "In HSE06, HISS and r²SCAN the end has a hole in the stack's own bands, or on atoms further from the site. Its energy then may depend on this thin cell, so no barrier or reaction energy uses it."], "conventions": "The reaction energy is the end's less the start's. Each is this route's own local minimum, with the reactants or the products side by side, and their lowest form can lie well under it. Atoms keep their numbers in the clean stack, but for added ones and the site's own H, which follow those, and z runs across the layers. Each near atom is given in one periodic image, so a bond may cross the cell's edge. An IAO charge is an atom's charge in our DFT code's intrinsic atomic orbitals. This thin cell's gap is wider than the bulk's, so it can hold a carrier on atoms that it would leave in a thick layer.", "bonds_in_HSE06": {"broken": ["N5–H294", "N6–H293"], "formed": ["H293–H294"]}, "barrier_eV": {"HSE06": 5.98, "HISS": 6.14, "r²SCAN": 5.42}, "eV over the neutral dangling bond alone, H₂ in the gas and a hole at the valence edge of Al₀.₂₅Ga₀.₇₅N": {"start": {"HSE06": -6.19, "HISS": -6.67, "r²SCAN": -5.42}, "top": {"HSE06": -0.21, "HISS": -0.53, "r²SCAN": 0.0}}, "agreement_of_the_functionals": {"spread_of_the_barrier": "0.72 eV, or 12% of HSE06's barrier"}, "paths": {"HSE06": {"note": "These energies are of the electronic state that the band followed. With the atoms unmoved, the search for lower states lowered the top by 0.66 eV and the end by 0.73 eV. Only the start, top and end were searched.", "distance_along_it_angstrom": [0.0, 1.39, 2.6, 3.94, 5.3, 6.67, 7.89], "uncorrected_energy_eV": [0.0, 0.49, 0.24, -0.08, 1.18, 6.64, 6.58], "lengths_angstrom": {"N5–H294": [1.02, 1.02, 1.02, 1.02, 1.02, 1.89, 2.49], "N6–H293": [1.02, 1.03, 1.42, 2.38, 2.53, 2.44, 2.84], "N256–H294": [4.83, 4.87, 4.92, 4.88, 4.52, 3.71, 3.29], "H293–H294": [3.24, 3.14, 3.06, 2.81, 2.32, 0.8, 0.75]}}, "r²SCAN": {"note": "These energies are of the electronic state that the band followed. With the atoms unmoved, the search for lower states lowered the top by 0.17 eV and the end by 0.26 eV. Only the start, top and end were searched.", "distance_along_it_angstrom": [0.0, 1.31, 2.39, 3.66, 5.02, 6.32, 7.92], "uncorrected_energy_eV": [0.0, 0.52, 0.37, -0.08, 0.91, 5.63, 5.38], "lengths_angstrom": {"N5–H294": [1.02, 1.03, 1.02, 1.02, 1.02, 1.55, 2.53], "N6–H293": [1.03, 1.03, 1.29, 2.3, 2.73, 2.67, 2.88], "N256–H294": [4.81, 4.85, 4.9, 4.86, 4.66, 4.02, 3.25], "H293–H294": [3.23, 3.12, 3.05, 2.81, 2.44, 0.87, 0.75]}}}, "hydrogen's_vibrations_in_r²SCAN": {"moving_atoms_with_all_others_held": ["H293", "H294"], "harmonic_modes_per_cm": {"start": [916, 943, 956, 987, 3265, 3272], "top": ["488i", 380, 506, 1001, 1134, 2206], "end": [292, 307, 379, 488, 539, 4328]}, "zero_point_energy_to_add_eV": {"barrier": {"H": -0.317, "D": -0.224}, "reverse_barrier": {"H": -0.069, "D": -0.048}, "reaction_energy": {"H": -0.248, "D": -0.176}}}, "rates": {"about": "Estimates as (kT/h) exp(−barrier/kT), with any zero-point term above, and with no entropy or tunnelling. They are for atoms that already lie as at that end, so the supply of a reactant isn't in them. A barrier under 0.15 eV has none, nor has a path with no top between its ends, or an end that is held or that lies over a dip. The isotope ratio is from the harmonic partition functions of the modes above. An error of 0.1 eV is a factor of 18 at 125 °C, and of 6 at 400 °C.", "forward at 125 °C": {"log10_per_second": {"HSE06": -58.8, "HISS": -60.8, "r²SCAN": -51.7}, "spread_in_decades": 9.1, "rate_over_that_with_D_for_every_moving_H": 12.4}, "forward at 400 °C": {"log10_per_second": {"HSE06": -29.3, "HISS": -30.4, "r²SCAN": -25.1}, "spread_in_decades": 5.3, "rate_over_that_with_D_for_every_moving_H": 4.2}}, "electrons_in_HSE06": {"gap of Al₀.₂₅Ga₀.₇₅N, eV": 3.72, "start": {"iao_charges": {"H293": 0.31, "H294": 0.32, "N6": -0.89, "N256": -1.09}}, "top": {"iao_charges": {"H293": 0.03, "H294": 0.03, "N6": -0.66, "N256": -1.08}, "hirshfeld_spins": {"N6": -0.69, "N5": 0.47, "N175": 0.14}, "localised orbitals over the valence edge of Al₀.₂₅Ga₀.₇₅N": [{"eV": 1.13, "spin": "down", "filling": 0.0, "largest_shares": {"N5": 0.41, "N175": 0.12, "N260": 0.09}}]}, "end": {"iao_charges": {"H293": 0.0, "H294": 0.01, "N6": -0.67, "N256": -1.08}, "hirshfeld_spins": {"N6": 0.68, "N261": -0.28, "N5": 0.22, "N281": -0.15}}}, "ends_in_HSE06": {"start": [{"atom": "H293", "bonds_angstrom": {"N6": 1.023}}, {"atom": "H294", "bonds_angstrom": {"N5": 1.023}}, {"atom": "N6", "bonds_angstrom": {"H293": 1.023, "Al22": 1.922, "Ga21": 1.931, "Ga24": 1.946}, "bond_angles_degrees": [106.6, 107.4, 107.6, 110.2, 111.1, 113.6]}, {"atom": "N256", "bonds_angstrom": {"Si216": 1.806, "Si196": 1.828, "Si222": 1.867}, "bond_angles_degrees": [85.8, 114.7, 140.1]}], "end": [{"atom": "H293", "bonds_angstrom": {"H294": 0.749}}, {"atom": "H294", "bonds_angstrom": {"H293": 0.749}}, {"atom": "N6", "bonds_angstrom": {"Al22": 1.84, "Ga21": 1.873, "Ga24": 1.88}, "bond_angles_degrees": [110.0, 116.3, 119.7]}, {"atom": "N256", "bonds_angstrom": {"Si216": 1.797, "Si196": 1.832, "Si222": 1.852}, "bond_angles_degrees": [86.3, 116.1, 141.1]}]}, "near_atoms_in_HSE06_angstrom": {"start": {"H294": [0.1, -1.09, 0.41], "H293": [-0.75, 2.04, 0.4], "N5": [0.15, -1.05, 1.43], "Ga21": [-1.21, 0.25, 1.98], "H163": [2.35, 1.27, 0.46], "N6": [-0.81, 2.05, 1.42], "N254": [-1.83, -1.8, -1.01], "N175": [-1.93, 0.72, -1.79], "Al23": [1.88, -0.57, 2.03], "H168": [2.83, -0.5, -0.81], "N11": [2.3, 1.19, 1.48], "N288": [-0.06, -0.78, -3.06], "Ga24": [0.97, 2.49, 2.07], "H176": [-2.47, 1.59, -1.84], "Ga18": [-0.38, -2.83, 2.06], "N259": [1.86, -2.98, -0.93], "N256": [0.51, 3.24, -1.68], "Al22": [-2.1, 3.35, 2.0], "Si196": [1.42, 4.18, -0.41], "Si216": [-0.91, 3.42, -2.78], "Si222": [2.15, 3.1, -2.56], "N265": [-0.52, 2.2, -4.02], "N263": [2.9, 3.5, -0.95], "N37": [-2.07, 3.22, 3.9], "N249": [1.44, -5.7, -0.87], "N292": [-0.93, 5.15, -2.84], "Si220": [0.7, 5.56, -2.55], "N268": [1.91, 4.77, -3.39]}, "top, those over 0.1 Å from the start": {"H294": [0.0, 0.0, 0.0], "H293": [-0.29, 0.65, -0.36], "N5": [0.14, -1.02, 1.58], "N6": [-0.82, 2.04, 1.58]}, "end, those over 0.1 Å from the start": {"H294": [0.58, 0.22, -0.48], "H293": [0.49, 0.94, -0.66], "N5": [0.16, -1.05, 1.63], "N6": [-0.82, 2.06, 1.6]}}, "other_routes_in_r²SCAN": ["Its top lies 0.03 eV over the given one's."], "run_times": ["r²SCAN relaxation in our DFT code (292 atoms): 58 s on 16 vCPUs (AMD EPYC).", "r²SCAN single point with a search for lower states in our DFT code, 6 runs (291 to 293 atoms): 137 to 3,097 s each on 16 vCPUs (AMD EPYC, AMD EPYC 9755, Intel Xeon).", "sketches of the reaction's routes from a model of springs: 2 s on 2 vCPUs (AMD EPYC).", "searches for saddles and their ends with a learned potential, and not DFT (293 atoms): 107 s on one shared H100.", "r²SCAN single point in our DFT code, 3 runs (293 atoms): 180 to 250 s each on 16 vCPUs (Intel Xeon).", "r²SCAN relaxation of a reaction's end in our DFT code, 9 runs (291 to 293 atoms): 93 to 286 s each on 16 vCPUs (AMD EPYC, AMD EPYC 9755, Intel Xeon, Intel Xeon 6975P-C, Intel Xeon Platinum 8488C).", "r²SCAN elastic band in our DFT code, 2 runs (293 atoms): 1,929 to 2,920 s each on 16 vCPUs (Intel Xeon, Intel Xeon 6975P-C).", "HSE06 relaxation in our DFT code (292 atoms): 342 s on 16 vCPUs (AMD EPYC).", "HSE06 single point with a search for lower states in our DFT code, 2 runs (291 to 292 atoms): 37 to 42 s each on one H200.", "HSE06 relaxation of a reaction's end in our DFT code, 2 runs (293 atoms): 420 to 1,413 s each on 16 vCPUs (AMD EPYC, Intel Xeon).", "HSE06 elastic band in our DFT code (293 atoms): 8,073 s on 32 vCPUs (Intel Xeon).", "HSE06 single point with a search for lower states in our DFT code, 2 runs (293 atoms): 896 to 1,589 s each on 32 vCPUs (Intel Xeon).", "HSE06 single point with a search for lower states in our DFT code, 2 runs (293 atoms): 257 to 318 s each on one H100.", "HSE06 relaxation of a reaction's end in our DFT code (291 atoms): 23 s on one H200.", "HISS single point with a search for lower states in our DFT code, 4 runs (293 atoms): 1,440 to 5,063 s each on 32 vCPUs (AMD EPYC 9755, Intel Xeon).", "HISS single point with a search for lower states in our DFT code, 2 runs (291 to 292 atoms): 53 to 59 s each on one H200.", "r²SCAN displacements of hydrogen in our DFT code, 3 runs (293 atoms): 337 to 1,061 s each on 16 vCPUs (AMD EPYC, AMD EPYC 9755, Intel Xeon)."]}